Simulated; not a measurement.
{"formula": "Ba3Sr3As4P2", "space_group": "P-62m", "property": "band gap under pressure", "method": {"name": "r²SCAN+rVV10, from cells of slightly less and more volume with the shape and atoms relaxed, at 0 K", "program": "dft", "known_error": "In our tests of r²SCAN on nine mostly stiff crystals without moments, the gap's dE/d ln V was on average 1.0 eV from the measured one and its dE/dP 7 meV per GPa, though a soft crystal's error per GPa can be many times that."}, "caution": "Some of these results are doubtful; see the notes after them.", "values": {"gap_slope_with_pressure_meV_per_GPa": 12.6, "gap_slope_with_log_volume_eV": -0.53, "least_direct_gap_slope_with_log_volume_eV": 0.43, "hydrostatic_bulk_modulus_GPa": 42.1}, "structure": {"cell": {"a": 8.448, "c": 6.269}, "sites": [["Ba", "3f", 0.3005, 0, 0], ["Sr", "3g", 0.6506, 0, 0.5], ["As", "4h", "1/3", "2/3", 0.2084], ["P", "2e", 0, 0, 0.3221]], "relaxed_in": "r²SCAN+rVV10", "starting_structure": "a calculated one from the Open Quantum Materials Database"}, "ground_state": {"method": "r²SCAN+rVV10", "program": "dft", "energy_above_hull_meV_per_atom": 39, "band_gap_eV": 0.35, "magnetic_order": "none"}, "notes_on_the_results": {"notes": ["With 1% less and more volume (steps of 0.01 in ln V), and the shape and atoms relaxed, the pressure changes by +0.43 and −0.41 GPa, which is a bulk modulus of 42.1 GPa. Each 1% of volume changes a by 0.32% and c by 0.37%.", "The r²SCAN+rVV10 gap changes by +5 meV when squeezed and by −6 meV when stretched, so dE/d ln V is −0.53 eV and dE/dP is 12.6 meV per GPa.", "The least direct gap changes by −5 meV when squeezed and by +4 meV when stretched, so its dE/d ln V is 0.43 eV and its dE/dP is −10.2 meV per GPa.", "A slope of under 1 eV in the volume is within the method's error, so even its sign is unsure.", "The remaining notes are on the crystal's structure and ground state.", "In r²SCAN+rVV10, a gap as narrow as this crystal's is often half the real one, or less."]}, "run_times": {"this_property": ["r²SCAN+rVV10 relaxation in a fixed cell, 5 runs (12 atoms, 150 k-points): from 10 s (1 step) to 26 s (4 steps) on 16 vCPUs (AMD EPYC), summing to 87 s.", "r²SCAN+rVV10 single point with band energies, 3 runs (12 atoms, 80 k-points, bands at 28 k-points): 9 to 11 s each on 16 vCPUs (AMD EPYC), summing to 30 s.", "Together these used 31 vCPU-minutes."]}}